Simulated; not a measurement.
{"formula": "TiIr3", "space_group": "Pm-3m", "property": "pair of antisites", "of": {"defect": "Ir and Ti on each other's sites", "charge": 0}, "method": {"name": "r²SCAN supercell, relaxed in a fixed cell", "program": "dft", "known_error": "It wasn't checked against measurement; in seven tests a larger cell changed it by up to 0.34 eV, and may change it by more where the two atoms aren't neighbours or leave their sites."}, "notes": ["Two nearby atoms of unlike elements, from among Ir and Ti, were exchanged in a supercell of 48 atoms that repeats every 9.4 Å, and all atoms were relaxed in the fixed cell.", "The values leave out spin–orbit coupling."], "caution": "The crystal's structure or ground state is in some doubt; see the notes after the results.", "structure": {"cell": {"a": 3.851}, "sites": [["Ti", "1a", 0, 0, 0], ["Ir", "3c", 0, 0.5, 0.5]], "relaxed_in": "r²SCAN", "starting_structure": "a measured one from the Crystallography Open Database"}, "values": {"energy_to_exchange_two_nearby_atoms_eV": 2.39}, "ground_state": {"method": "r²SCAN", "program": "dft", "energy_above_hull_meV_per_atom": 0, "magnetic_order": "none"}, "notes_on_the_results": {"notes": ["The pair is Ir–Ti (2.72 Å), whose exchange takes 2.39 eV.", "The mean distance to the atoms that were nearest to each site goes from 2.72 to 2.74 Å with Ti on Ir's site and from 2.72 to 2.70 Å with Ir on Ti's site.", "A learned potential (PET-OMat) gave DFT its first guess, and found no other low minimum by pushing the atoms around this pair, leaving aside any in which it goes back.", "The remaining notes are on the crystal's structure and ground state.", "Learned potentials relaxed some other structures of this formula and put them higher, and DFT didn't calculate them, so one may still be lower."]}, "run_times": {"this_property": ["The learned potential PET-OMat, relaxations of a supercell with an antisite pair (48 atoms, 1 defect position): 20 s on 16 vCPUs (Intel Xeon).", "r²SCAN relaxation in a fixed cell, 2 runs (48 atoms, 3×3×3 k-mesh): 4.8 min (4 steps) and 5.8 min (5 steps) on 16 vCPUs (AMD EPYC).", "r²SCAN single point, 3 runs (48 atoms): from 3.9 min (3×3×3 k-mesh, spin-polarised) to 19 min (6×6×6 k-mesh) on 16 vCPUs (AMD EPYC), summing to 28 min.", "r²SCAN single point, 2 runs (4 atoms): 8 s (324 k-points) and 44 s (2,592 k-points) on 4 vCPUs.", "Together these used 11 vCPU-hours.", "Its runs, timed or not, include those on the perfect crystal."]}}